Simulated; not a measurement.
{"formula": "ThRu4P12", "space_group": "Im-3", "property": "Bader charges", "method": {"name": "r²SCAN, with Bader's analysis of the density", "program": "our DFT code", "known_error": "In our tests on over 100 crystals, our DFT code's and VASP's mean charges of an element differed by 0.01 e in the median, and by about 0.3 e at most, in perchlorates, where our DFT code's match a calculation with all the electrons."}, "notes": ["A Bader charge is not an oxidation state: in a salt it's usually smaller, and in an alloy it also counts how the atoms share the space.", "Our own script averages the atoms' charges, and gives any maximum of the density on a bond between two like atoms of a non-metal or metalloid to those atoms.", "The values leave out spin–orbit coupling."], "caution": "The crystal's structure or ground state is in some doubt; see the notes after the results.", "values": {"mean_charges_e": {"Th": 2.05, "Ru": 0.06, "P": -0.19}, "mean_basin_volumes_Å3": {"Th": 19.9, "Ru": 14.8, "P": 15.3}}, "structure": {"cell": {"a": 8.074}, "sites": [["Th", "2a", 0, 0, 0], ["Ru", "8c", 0.25, 0.25, 0.25], ["P", "24g", 0, 0.144, 0.3557]], "relaxed_in": "r²SCAN", "starting_structure": "a calculated one from the Materials Project"}, "ground_state": {"method": "r²SCAN", "program": "our DFT code", "energy_above_hull_meV_per_atom": 0, "magnetic_order": "none"}, "notes_on_the_results": {"notes": ["The remaining notes are on the crystal's structure and ground state.", "In r²SCAN, a gap as narrow as this crystal's is often half the real one, or less."]}, "run_times": {"this_property": ["Our DFT code, r²SCAN single point with Bader charges (17 atoms, 6×6×6 k-mesh): 25 s on 4 vCPUs (AMD EPYC)."]}}